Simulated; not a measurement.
{"formula": "Ni4Al3Si", "space_group": "R3", "property": "orbital make-up of the electronic states", "method": {"name": "r²SCAN, with Löwdin's projections of the states", "program": "our DFT code", "known_error": "In our tests on 61 crystals, our DFT code and VASP agreed within 0.05 eV on a centre and 1 point on a share nine times in ten, but another choice of orbitals often changes a share by 10 to 60% of itself, and typically moves a centre by 0.1 eV, or by 0.3 for an early metal's d and 0.7 for a metal's p."}, "notes": ["Our DFT code projects the states on free atoms' orbitals, made orthogonal by Löwdin's method, and our own script averages over energy, so counts and shares are approximate.", "A shell's centre is the mean energy of the middle 80% of its filled states, over all its element's atoms, and its marks are the means around their 10% and 90% points. Its count includes its share of the bonds, so a formally empty shell has one too.", "Energies are from the Fermi level, and states are counted down to −12 eV, or −17 for Al 3p and Si 3p. A shell may have gaps between its marks, so its centre is a mean and needn't be a level. Weight in a distant band can pull a mark far out, and the centre too.", "Densities of states are of both spins, and are converged to about 5%, except beside narrow peaks and in dips. Those at the Fermi level are averaged over about 0.1 eV, so beside a steep edge they take in its tail.", "The rest of the states lies in shells that aren't named, such as most elements' outer s, or in no orbital, as between the atoms. Most metals' empty p shells aren't projected on, so their neighbours' counts and shares take in part of that weight."], "caution": "The crystal's structure or ground state is in some doubt; see the notes after the results.", "structure": {"cell": {"a": 6.468, "c": 7.753}, "sites": [["Ni", "3a", 0, 0, 0], ["Ni", "9b", 0.0339, 0.2638, 0.485], ["Al", "9b", 0.1077, 0.7075, 0.9112], ["Si", "3a", 0, 0, 0.7063]], "relaxed_in": "r²SCAN", "starting_structure": "a calculated one, made by putting other elements into a structure from the Materials Project or the Crystallography Open Database and relaxing it with the learned potential PET-OMat"}, "values": {"filled_shells": {"Ni 3d": {"electrons_per_atom": 8.9, "centre_eV": -2.74, "lower_mark_eV": -4.4, "upper_mark_eV": -1.5}, "Al 3p": {"electrons_per_atom": 2.4, "centre_eV": -4.84, "lower_mark_eV": -9.5, "upper_mark_eV": -1.5}, "Si 3p": {"electrons_per_atom": 3.0, "centre_eV": -5.15, "lower_mark_eV": -8.4, "upper_mark_eV": -1.8}}, "states_at_the_fermi_level_per_eV_per_atom": 0.24, "mean_states_per_eV_per_atom_in_ranges_from_the_fermi_level": {"−1.5 to 0 eV": 0.42, "−0.3 to 0 eV": 0.2, "0 to 0.3 eV": 0.36, "0 to 1.5 eV": 0.27}, "shares_at_the_fermi_level_percent": {"Ni 3d": 55, "Al 3p": 26, "Si 3p": 8, "the rest": 11}, "states_at_the_fermi_level_per_eV_per_atom_of_its_element": {"Ni 3d": 0.26, "Al 3p": 0.16, "Si 3p": 0.16}}, "ground_state": {"method": "r²SCAN", "program": "our DFT code", "energy_above_hull_meV_per_atom": 0, "magnetic_order": "none"}, "notes_on_the_results": {"notes": ["Within 1.5 eV of the Fermi level the density of states, per eV and atom and averaged over about 0.1 eV, is highest (0.88) at −1.20 eV. Within 1.5 eV of the Fermi level it is lowest (0.12) at −0.60 eV.", "The remaining notes are on the crystal's structure and ground state.", "Learned potentials relaxed some other structures of this formula and put them higher, and DFT didn't calculate them, so one may still be lower."]}, "run_times": {"this_property": ["Our DFT code, r²SCAN single point with density of states (8 atoms, 8×8×8 k-mesh, 15×15×15 k-mesh for the density of states): 30 s on 16 vCPUs (AMD EPYC)."]}}